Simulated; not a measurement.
{"series": "exchange with a surface group, as the face changes (reaction: NH₃(g) + H* → NH₂* + H₂(g); crystal: 4H-SiC; cover of the other sites: H)", "what_changes": "the face", "about": "These values are gathered from the members' own records, and the series may have further members that aren't given here. A pair of members is compared in the methods that have both. The methods disagree on it if two put it in opposite orders, each by more than any stated margin, and it's otherwise too close to tell if one is within that margin. Signs are counted likewise. A percentage is null where the mean size is within the margin. Agreement between methods doesn't show that they're right.", "quantities": [{"quantity": "the barrier from the lowest earlier minimum on the surface to the saddle, in eV", "methods_and_checks": [{"for": ["(000-1) with bilayer steps, at a surface Si atom at a step's edge", "(000-1), at a surface C atom", "(0001), at a surface Si atom"], "about": "Plane-wave PAW DFT on slabs in the DFT code, with no zero-point terms. A learned potential proposed the structures, r²SCAN+rVV10 converged them, and any other method is a single point on those. This sort of step hasn't been checked against measurements. Where 17 of our saddles' energies from the gas were set against experiments, mostly for small molecules on silicon and metals, r²SCAN+rVV10 was off by 0.38 eV on average (70% of their mean size), and too low in 16. On the same structures the error was 0.30 eV (55%) in rev-vdW-DF2, 0.28 eV (51%) in RPBE. RPBE has no dispersion term, so can put a state that dispersion binds, as it does a large adsorbed molecule, far too high. The methods' agreement is therefore also counted without it. A value “on a cluster” is a hybrid's on the slab, corrected to the named method on a cluster that is cut from it, and so isn't independent of that hybrid's."}, {"for": ["(0001) with bilayer steps, at a surface C atom at a step's edge"], "about": "Plane-wave PAW DFT on slabs in the DFT code, with no zero-point terms. A learned potential proposed the structures, r²SCAN+rVV10 converged them, and any other method is a single point on those. This sort of step hasn't been checked against measurements. Where 17 of our saddles' energies from the gas were set against experiments, mostly for small molecules on silicon and metals, r²SCAN+rVV10 was off by 0.38 eV on average (70% of their mean size), and too low in 16. On the same structures the error was 0.30 eV (55%) in rev-vdW-DF2, 0.28 eV (51%) in RPBE. RPBE has no dispersion term, so can put a state that dispersion binds, as it does a large adsorbed molecule, far too high. The methods' agreement is therefore also counted without it."}], "members": [{"member": "(000-1) with bilayer steps, at a surface Si atom at a step's edge", "r²SCAN+rVV10": 2.56, "CCSD(T) on a cluster": 2.84, "HSE06-D3(BJ)": 2.61, "rev-vdW-DF2": 2.5, "RPBE": 2.71, "ωB97M-V": 2.77}, {"member": "(000-1), at a surface C atom", "r²SCAN+rVV10": 4.5, "HSE06-D3(BJ)": 4.74, "rev-vdW-DF2": 4.54, "RPBE": 4.47}, {"member": "(0001) with bilayer steps, at a surface C atom at a step's edge", "note": "No path was found."}, {"member": "(0001), at a surface Si atom", "r²SCAN+rVV10": 1.4, "CCSD(T) on a cluster": 1.71, "HSE06-D3(BJ)": 1.37, "rev-vdW-DF2": 1.43, "RPBE": 1.86, "ωB97M-V": 1.6}], "agreement": {"margin": 0.03, "all methods but CCSD(T) on a cluster and RPBE": {"on_each_member's_sign": {"agree": 3, "disagree": 0}, "on_each_pair's_order": {"agree": 3, "disagree": 0}}, "all methods": {"on_each_member's_sign": {"agree": 3, "disagree": 0}, "on_each_pair's_order": {"agree": 3, "disagree": 0}}, "HSE06-D3(BJ) against r²SCAN+rVV10": {"on_each_member's_sign": {"agree": 3, "disagree": 0}, "on_each_pair's_order": {"agree": 3, "disagree": 0}, "mean_difference": 0.0867, "mean_absolute_difference_as_percent_of_the_mean_size": 3.8, "mean_absolute_difference_in_changes_between_members_as_percent_of_their_mean_size": 8.7}, "rev-vdW-DF2 against r²SCAN+rVV10": {"on_each_member's_sign": {"agree": 3, "disagree": 0}, "on_each_pair's_order": {"agree": 3, "disagree": 0}, "mean_difference": 0.00333, "mean_absolute_difference_as_percent_of_the_mean_size": 1.5, "mean_absolute_difference_in_changes_between_members_as_percent_of_their_mean_size": 3.2}, "ωB97M-V against r²SCAN+rVV10": {"on_each_member's_sign": {"agree": 2, "disagree": 0}, "on_each_pair's_order": {"agree": 1, "disagree": 0}, "mean_difference": 0.205, "mean_absolute_difference_as_percent_of_the_mean_size": 10.4, "mean_absolute_difference_in_changes_between_members_as_percent_of_their_mean_size": 0.9}, "RPBE against r²SCAN+rVV10": {"on_each_member's_sign": {"agree": 3, "disagree": 0}, "on_each_pair's_order": {"agree": 3, "disagree": 0}, "mean_difference": 0.193, "mean_absolute_difference_as_percent_of_the_mean_size": 7.6, "mean_absolute_difference_in_changes_between_members_as_percent_of_their_mean_size": 15.8}, "CCSD(T) on a cluster against r²SCAN+rVV10": {"on_each_member's_sign": {"agree": 2, "disagree": 0}, "on_each_pair's_order": {"agree": 1, "disagree": 0}, "mean_difference": 0.295, "mean_absolute_difference_as_percent_of_the_mean_size": 14.9, "mean_absolute_difference_in_changes_between_members_as_percent_of_their_mean_size": 2.6}}}, {"quantity": "the largest rise on the whole way from the reactants to the products, any desorption included, in eV", "methods_and_checks": [{"for": ["(000-1) with bilayer steps, at a surface Si atom at a step's edge", "(000-1), at a surface C atom", "(0001), at a surface Si atom"], "about": "Plane-wave PAW DFT on slabs in the DFT code, with no zero-point terms. A learned potential proposed the structures, r²SCAN+rVV10 converged them, and any other method is a single point on those. This sort of step hasn't been checked against measurements. Where 17 of our saddles' energies from the gas were set against experiments, mostly for small molecules on silicon and metals, r²SCAN+rVV10 was off by 0.38 eV on average (70% of their mean size), and too low in 16. On the same structures the error was 0.30 eV (55%) in rev-vdW-DF2, 0.28 eV (51%) in RPBE. RPBE has no dispersion term, so can put a state that dispersion binds, as it does a large adsorbed molecule, far too high. The methods' agreement is therefore also counted without it. A value “on a cluster” is a hybrid's on the slab, corrected to the named method on a cluster that is cut from it, and so isn't independent of that hybrid's."}, {"for": ["(0001) with bilayer steps, at a surface C atom at a step's edge"], "about": "Plane-wave PAW DFT on slabs in the DFT code, with no zero-point terms. A learned potential proposed the structures, r²SCAN+rVV10 converged them, and any other method is a single point on those. This sort of step hasn't been checked against measurements. Where 17 of our saddles' energies from the gas were set against experiments, mostly for small molecules on silicon and metals, r²SCAN+rVV10 was off by 0.38 eV on average (70% of their mean size), and too low in 16. On the same structures the error was 0.30 eV (55%) in rev-vdW-DF2, 0.28 eV (51%) in RPBE. RPBE has no dispersion term, so can put a state that dispersion binds, as it does a large adsorbed molecule, far too high. The methods' agreement is therefore also counted without it."}], "members": [{"member": "(000-1) with bilayer steps, at a surface Si atom at a step's edge", "r²SCAN+rVV10": 2.56, "CCSD(T) on a cluster": 2.84, "HSE06-D3(BJ)": 2.61, "rev-vdW-DF2": 2.5, "RPBE": 2.74, "ωB97M-V": 2.77}, {"member": "(000-1), at a surface C atom", "r²SCAN+rVV10": 4.5, "HSE06-D3(BJ)": 4.74, "rev-vdW-DF2": 4.54, "RPBE": 4.52}, {"member": "(0001) with bilayer steps, at a surface C atom at a step's edge", "note": "No path was found."}, {"member": "(0001), at a surface Si atom", "r²SCAN+rVV10": 1.4, "CCSD(T) on a cluster": 1.71, "HSE06-D3(BJ)": 1.37, "rev-vdW-DF2": 1.43, "RPBE": 1.9, "ωB97M-V": 1.6}], "agreement": {"margin": 0.03, "all methods but CCSD(T) on a cluster and RPBE": {"on_each_member's_sign": {"agree": 3, "disagree": 0}, "on_each_pair's_order": {"agree": 3, "disagree": 0}}, "all methods": {"on_each_member's_sign": {"agree": 3, "disagree": 0}, "on_each_pair's_order": {"agree": 3, "disagree": 0}}, "HSE06-D3(BJ) against r²SCAN+rVV10": {"on_each_member's_sign": {"agree": 3, "disagree": 0}, "on_each_pair's_order": {"agree": 3, "disagree": 0}, "mean_difference": 0.0867, "mean_absolute_difference_as_percent_of_the_mean_size": 3.8, "mean_absolute_difference_in_changes_between_members_as_percent_of_their_mean_size": 8.7}, "rev-vdW-DF2 against r²SCAN+rVV10": {"on_each_member's_sign": {"agree": 3, "disagree": 0}, "on_each_pair's_order": {"agree": 3, "disagree": 0}, "mean_difference": 0.00333, "mean_absolute_difference_as_percent_of_the_mean_size": 1.5, "mean_absolute_difference_in_changes_between_members_as_percent_of_their_mean_size": 3.2}, "ωB97M-V against r²SCAN+rVV10": {"on_each_member's_sign": {"agree": 2, "disagree": 0}, "on_each_pair's_order": {"agree": 1, "disagree": 0}, "mean_difference": 0.205, "mean_absolute_difference_as_percent_of_the_mean_size": 10.4, "mean_absolute_difference_in_changes_between_members_as_percent_of_their_mean_size": 0.9}, "RPBE against r²SCAN+rVV10": {"on_each_member's_sign": {"agree": 3, "disagree": 0}, "on_each_pair's_order": {"agree": 3, "disagree": 0}, "mean_difference": 0.233, "mean_absolute_difference_as_percent_of_the_mean_size": 8.3, "mean_absolute_difference_in_changes_between_members_as_percent_of_their_mean_size": 15.5}, "CCSD(T) on a cluster against r²SCAN+rVV10": {"on_each_member's_sign": {"agree": 2, "disagree": 0}, "on_each_pair's_order": {"agree": 1, "disagree": 0}, "mean_difference": 0.295, "mean_absolute_difference_as_percent_of_the_mean_size": 14.9, "mean_absolute_difference_in_changes_between_members_as_percent_of_their_mean_size": 2.6}}}, {"quantity": "the saddle's energy from the gas, in eV", "methods_and_checks": [{"for": ["(000-1) with bilayer steps, at a surface Si atom at a step's edge", "(000-1), at a surface C atom", "(0001), at a surface Si atom"], "about": "Plane-wave PAW DFT on slabs in the DFT code, with no zero-point terms. A learned potential proposed the structures, r²SCAN+rVV10 converged them, and any other method is a single point on those. This sort of step hasn't been checked against measurements. Where 17 of our saddles' energies from the gas were set against experiments, mostly for small molecules on silicon and metals, r²SCAN+rVV10 was off by 0.38 eV on average (70% of their mean size), and too low in 16. On the same structures the error was 0.30 eV (55%) in rev-vdW-DF2, 0.28 eV (51%) in RPBE. RPBE has no dispersion term, so can put a state that dispersion binds, as it does a large adsorbed molecule, far too high. The methods' agreement is therefore also counted without it. A value “on a cluster” is a hybrid's on the slab, corrected to the named method on a cluster that is cut from it, and so isn't independent of that hybrid's."}, {"for": ["(0001) with bilayer steps, at a surface C atom at a step's edge"], "about": "Plane-wave PAW DFT on slabs in the DFT code, with no zero-point terms. A learned potential proposed the structures, r²SCAN+rVV10 converged them, and any other method is a single point on those. This sort of step hasn't been checked against measurements. Where 17 of our saddles' energies from the gas were set against experiments, mostly for small molecules on silicon and metals, r²SCAN+rVV10 was off by 0.38 eV on average (70% of their mean size), and too low in 16. On the same structures the error was 0.30 eV (55%) in rev-vdW-DF2, 0.28 eV (51%) in RPBE. RPBE has no dispersion term, so can put a state that dispersion binds, as it does a large adsorbed molecule, far too high. The methods' agreement is therefore also counted without it."}], "members": [{"member": "(000-1) with bilayer steps, at a surface Si atom at a step's edge", "r²SCAN+rVV10": 2.34, "CCSD(T) on a cluster": 2.6, "HSE06-D3(BJ)": 2.37, "rev-vdW-DF2": 2.29, "RPBE": 2.74, "ωB97M-V": 2.53}, {"member": "(000-1), at a surface C atom", "r²SCAN+rVV10": 4.37, "HSE06-D3(BJ)": 4.59, "rev-vdW-DF2": 4.42, "RPBE": 4.52}, {"member": "(0001) with bilayer steps, at a surface C atom at a step's edge", "note": "No path was found."}, {"member": "(0001), at a surface Si atom", "r²SCAN+rVV10": 1.3, "CCSD(T) on a cluster": 1.59, "HSE06-D3(BJ)": 1.24, "rev-vdW-DF2": 1.33, "RPBE": 1.9, "ωB97M-V": 1.49}], "agreement": {"margin": 0.03, "all methods but CCSD(T) on a cluster and RPBE": {"on_each_member's_sign": {"agree": 3, "disagree": 0}, "on_each_pair's_order": {"agree": 3, "disagree": 0}}, "all methods": {"on_each_member's_sign": {"agree": 3, "disagree": 0}, "on_each_pair's_order": {"agree": 3, "disagree": 0}}, "HSE06-D3(BJ) against r²SCAN+rVV10": {"on_each_member's_sign": {"agree": 3, "disagree": 0}, "on_each_pair's_order": {"agree": 3, "disagree": 0}, "mean_difference": 0.0633, "mean_absolute_difference_as_percent_of_the_mean_size": 3.9, "mean_absolute_difference_in_changes_between_members_as_percent_of_their_mean_size": 9.1}, "rev-vdW-DF2 against r²SCAN+rVV10": {"on_each_member's_sign": {"agree": 3, "disagree": 0}, "on_each_pair's_order": {"agree": 3, "disagree": 0}, "mean_difference": 0.01, "mean_absolute_difference_as_percent_of_the_mean_size": 1.6, "mean_absolute_difference_in_changes_between_members_as_percent_of_their_mean_size": 3.3}, "ωB97M-V against r²SCAN+rVV10": {"on_each_member's_sign": {"agree": 2, "disagree": 0}, "on_each_pair's_order": {"agree": 1, "disagree": 0}, "mean_difference": 0.19, "mean_absolute_difference_as_percent_of_the_mean_size": 10.4, "mean_absolute_difference_in_changes_between_members_as_percent_of_their_mean_size": 0.0}, "RPBE against r²SCAN+rVV10": {"on_each_member's_sign": {"agree": 3, "disagree": 0}, "on_each_pair's_order": {"agree": 3, "disagree": 0}, "mean_difference": 0.383, "mean_absolute_difference_as_percent_of_the_mean_size": 14.4, "mean_absolute_difference_in_changes_between_members_as_percent_of_their_mean_size": 14.7}, "CCSD(T) on a cluster against r²SCAN+rVV10": {"on_each_member's_sign": {"agree": 2, "disagree": 0}, "on_each_pair's_order": {"agree": 1, "disagree": 0}, "mean_difference": 0.275, "mean_absolute_difference_as_percent_of_the_mean_size": 15.1, "mean_absolute_difference_in_changes_between_members_as_percent_of_their_mean_size": 2.9}}}, {"quantity": "the adsorption energy, in eV", "methods_and_checks": ["Plane-wave PAW DFT on slabs in the DFT code, with no zero-point terms. A learned potential proposed the structures, r²SCAN+rVV10 converged them, and any other method is a single point on those. This sort of step hasn't been checked against measurements. Where 17 of our saddles' energies from the gas were set against experiments, mostly for small molecules on silicon and metals, r²SCAN+rVV10 was off by 0.38 eV on average (70% of their mean size), and too low in 16. On the same structures the error was 0.30 eV (55%) in rev-vdW-DF2, 0.28 eV (51%) in RPBE. RPBE has no dispersion term, so can put a state that dispersion binds, as it does a large adsorbed molecule, far too high. The methods' agreement is therefore also counted without it. A value “on a cluster” is a hybrid's on the slab, corrected to the named method on a cluster that is cut from it, and so isn't independent of that hybrid's."], "members": [{"member": "(000-1) with bilayer steps, at a surface Si atom at a step's edge", "r²SCAN+rVV10": -0.21, "CCSD(T) on a cluster": -0.24, "HSE06-D3(BJ)": -0.24, "rev-vdW-DF2": -0.21, "RPBE": 0.03, "ωB97M-V": -0.23}, {"member": "(000-1), at a surface C atom", "r²SCAN+rVV10": -0.13, "CCSD(T) on a cluster": -0.15, "HSE06-D3(BJ)": -0.16, "rev-vdW-DF2": -0.13, "RPBE": 0.06, "ωB97M-V on a cluster": -0.14}, {"member": "(0001), at a surface Si atom", "r²SCAN+rVV10": -0.1, "CCSD(T) on a cluster": -0.11, "HSE06-D3(BJ)": -0.12, "rev-vdW-DF2": -0.1, "RPBE": 0.04, "ωB97M-V": -0.11}], "agreement": {"margin": 0.03, "all methods but CCSD(T) on a cluster and RPBE and ωB97M-V on a cluster": {"on_each_member's_sign": {"agree": 3, "disagree": 0}, "on_each_pair's_order": {"agree": 2, "disagree": 0, "too_close_to_tell": 1}}, "all methods": {"on_each_member's_sign": {"agree": 0, "disagree": 2, "too_close_to_tell": 1}, "on_each_pair's_order": {"agree": 0, "disagree": 0, "too_close_to_tell": 3}}, "HSE06-D3(BJ) against r²SCAN+rVV10": {"on_each_member's_sign": {"agree": 3, "disagree": 0}, "on_each_pair's_order": {"agree": 2, "disagree": 0, "too_close_to_tell": 1}, "mean_difference": -0.0267, "mean_absolute_difference_as_percent_of_the_mean_size": 18.2, "mean_absolute_difference_in_changes_between_members_as_percent_of_their_mean_size": 9.1}, "rev-vdW-DF2 against r²SCAN+rVV10": {"on_each_member's_sign": {"agree": 3, "disagree": 0}, "on_each_pair's_order": {"agree": 2, "disagree": 0, "too_close_to_tell": 1}, "mean_difference": 0.0, "mean_absolute_difference_as_percent_of_the_mean_size": 0.0, "mean_absolute_difference_in_changes_between_members_as_percent_of_their_mean_size": 0.0}, "ωB97M-V against r²SCAN+rVV10": {"on_each_member's_sign": {"agree": 2, "disagree": 0}, "on_each_pair's_order": {"agree": 1, "disagree": 0}, "mean_difference": -0.015, "mean_absolute_difference_as_percent_of_the_mean_size": 9.7, "mean_absolute_difference_in_changes_between_members_as_percent_of_their_mean_size": 9.1}, "CCSD(T) on a cluster against r²SCAN+rVV10": {"on_each_member's_sign": {"agree": 3, "disagree": 0}, "on_each_pair's_order": {"agree": 2, "disagree": 0, "too_close_to_tell": 1}, "mean_difference": -0.02, "mean_absolute_difference_as_percent_of_the_mean_size": 13.6, "mean_absolute_difference_in_changes_between_members_as_percent_of_their_mean_size": 18.2}, "RPBE against r²SCAN+rVV10": {"on_each_member's_sign": {"agree": 0, "disagree": 2, "too_close_to_tell": 1}, "on_each_pair's_order": {"agree": 0, "disagree": 0, "too_close_to_tell": 3}, "mean_difference": 0.19, "mean_absolute_difference_as_percent_of_the_mean_size": 129.5, "mean_absolute_difference_in_changes_between_members_as_percent_of_their_mean_size": 90.9}}}, {"quantity": "the reaction energy, in eV", "methods_and_checks": [{"for": ["(000-1) with bilayer steps, at a surface Si atom at a step's edge", "(000-1), at a surface C atom", "(0001), at a surface Si atom"], "about": "Plane-wave PAW DFT on slabs in the DFT code, with no zero-point terms. A learned potential proposed the structures, r²SCAN+rVV10 converged them, and any other method is a single point on those. This sort of step hasn't been checked against measurements. Where 17 of our saddles' energies from the gas were set against experiments, mostly for small molecules on silicon and metals, r²SCAN+rVV10 was off by 0.38 eV on average (70% of their mean size), and too low in 16. On the same structures the error was 0.30 eV (55%) in rev-vdW-DF2, 0.28 eV (51%) in RPBE. RPBE has no dispersion term, so can put a state that dispersion binds, as it does a large adsorbed molecule, far too high. The methods' agreement is therefore also counted without it. A value “on a cluster” is a hybrid's on the slab, corrected to the named method on a cluster that is cut from it, and so isn't independent of that hybrid's."}, {"for": ["(0001) with bilayer steps, at a surface C atom at a step's edge"], "about": "Plane-wave PAW DFT on slabs in the DFT code, with no zero-point terms. A learned potential proposed the structures, r²SCAN+rVV10 converged them, and any other method is a single point on those. This sort of step hasn't been checked against measurements. Where 17 of our saddles' energies from the gas were set against experiments, mostly for small molecules on silicon and metals, r²SCAN+rVV10 was off by 0.38 eV on average (70% of their mean size), and too low in 16. On the same structures the error was 0.30 eV (55%) in rev-vdW-DF2, 0.28 eV (51%) in RPBE. RPBE has no dispersion term, so can put a state that dispersion binds, as it does a large adsorbed molecule, far too high. The methods' agreement is therefore also counted without it."}], "members": [{"member": "(000-1) with bilayer steps, at a surface Si atom at a step's edge", "r²SCAN+rVV10": -0.38, "CCSD(T) on a cluster": -0.37, "HSE06-D3(BJ)": -0.3, "rev-vdW-DF2": -0.34, "RPBE": 0.0, "ωB97M-V": -0.37}, {"member": "(000-1), at a surface C atom", "r²SCAN+rVV10": 1.24, "CCSD(T) on a cluster": 1.26, "HSE06-D3(BJ)": 1.27, "rev-vdW-DF2": 1.09, "RPBE": 1.47, "ωB97M-V on a cluster": 1.26}, {"member": "(0001) with bilayer steps, at a surface C atom at a step's edge", "r²SCAN+rVV10": 1.47, "HSE06-D3(BJ)": 1.48, "rev-vdW-DF2": 1.33, "RPBE": 1.74, "ωB97M-V": 1.5}, {"member": "(0001), at a surface Si atom", "r²SCAN+rVV10": -0.52, "CCSD(T) on a cluster": -0.52, "HSE06-D3(BJ)": -0.45, "rev-vdW-DF2": -0.48, "RPBE": -0.13, "ωB97M-V": -0.52}], "agreement": {"margin": 0.03, "all methods but CCSD(T) on a cluster and RPBE and ωB97M-V on a cluster": {"on_each_member's_sign": {"agree": 4, "disagree": 0}, "on_each_pair's_order": {"agree": 6, "disagree": 0}}, "all methods": {"on_each_member's_sign": {"agree": 3, "disagree": 0, "too_close_to_tell": 1}, "on_each_pair's_order": {"agree": 6, "disagree": 0}}, "HSE06-D3(BJ) against r²SCAN+rVV10": {"on_each_member's_sign": {"agree": 4, "disagree": 0}, "on_each_pair's_order": {"agree": 6, "disagree": 0}, "mean_difference": 0.0475, "mean_absolute_difference_as_percent_of_the_mean_size": 5.3, "mean_absolute_difference_in_changes_between_members_as_percent_of_their_mean_size": 3.3}, "rev-vdW-DF2 against r²SCAN+rVV10": {"on_each_member's_sign": {"agree": 4, "disagree": 0}, "on_each_pair's_order": {"agree": 6, "disagree": 0}, "mean_difference": -0.0525, "mean_absolute_difference_as_percent_of_the_mean_size": 10.2, "mean_absolute_difference_in_changes_between_members_as_percent_of_their_mean_size": 9.9}, "ωB97M-V against r²SCAN+rVV10": {"on_each_member's_sign": {"agree": 3, "disagree": 0}, "on_each_pair's_order": {"agree": 3, "disagree": 0}, "mean_difference": 0.0133, "mean_absolute_difference_as_percent_of_the_mean_size": 1.7, "mean_absolute_difference_in_changes_between_members_as_percent_of_their_mean_size": 1.5}, "RPBE against r²SCAN+rVV10": {"on_each_member's_sign": {"agree": 3, "disagree": 0, "too_close_to_tell": 1}, "on_each_pair's_order": {"agree": 6, "disagree": 0}, "mean_difference": 0.318, "mean_absolute_difference_as_percent_of_the_mean_size": 35.2, "mean_absolute_difference_in_changes_between_members_as_percent_of_their_mean_size": 7.8}, "CCSD(T) on a cluster against r²SCAN+rVV10": {"on_each_member's_sign": {"agree": 3, "disagree": 0}, "on_each_pair's_order": {"agree": 3, "disagree": 0}, "mean_difference": 0.01, "mean_absolute_difference_as_percent_of_the_mean_size": 1.4, "mean_absolute_difference_in_changes_between_members_as_percent_of_their_mean_size": 1.1}}}]}